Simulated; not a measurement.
{"formula": "Cs2PdI2Br2", "space_group": "Pmm2", "property": "spin–orbit splittings at the band edges", "method": {"name": "r²SCAN with spin–orbit coupling", "program": "dft", "known_error": "In our tests on 11 semiconductors with no atom heavier than tellurium, r²SCAN's split-off energies were typically 5% under the measured ones (in Carrier and Wei, arXiv:cond-mat/0403409), while its gaps are usually too narrow, and its spin splittings have had only one test against measurement (Sakano et al., arXiv:1205.3005)."}, "notes": ["The bands, and so the gap, were made self-consistent with spin–orbit coupling, with no atom moved.", "Coordinates of k are in the reciprocal axes of the conventional cell.", "The remaining notes are on the crystal's structure and ground state.", "In our tests on compounds of Rh, Ir, Pd, Pt or Au with oxygen or a halogen, the gap in r²SCAN+rVV10 was typically 30 to 50% narrower than HSE06's, which may itself be too wide.", "With spin–orbit coupling a gap in r²SCAN+rVV10 is usually too narrow, so it needn't be nearer the real one than the gap without."], "caution": "Some of these results are doubtful; see the notes after them.", "values": {"r²SCAN_gap_without_the_coupling_eV": 1.4, "r²SCAN_gap_with_the_coupling_eV": 1.27, "valence_top_at": "Γ", "conduction_bottom_at": "zone-boundary point k = (0, 0.5, 0.5)", "valence_spin_splitting_meV": 0, "valence_spin_splitting_coefficient_α_eV_Å": "under 0.05", "conduction_spin_splitting_meV": 0, "conduction_spin_splitting_coefficient_α_eV_Å": "under 0.05"}, "structure": {"cell": {"a": 4.92, "b": 7.968, "c": 7.965}, "sites": [["Cs", "1a", 0, 0, 0], ["Cs", "1b", 0, 0.5, 0.4408], ["Pd", "1c", 0.5, 0, 0.4731], ["I", "2h", 0.5, 0.2324, 0.7043], ["Br", "2h", 0.5, 0.2209, 0.251]], "relaxed_in": "r²SCAN+rVV10", "starting_structure": "a calculated one from the Open Quantum Materials Database"}, "ground_state": {"method": "r²SCAN+rVV10", "program": "dft", "energy_above_hull_meV_per_atom": 54, "magnetic_order": "none"}, "notes_on_the_results": {"notes": ["Without the coupling, the valence edge at the zone-boundary point k = (0.5, 0, 0) has three levels within 260 meV. With it, the second pair of levels there lies 271 meV lower than the first, and the third 399 meV lower. The closest fit to one threefold level has a split-off energy of 251 meV, with the reverse of the coupling's sign in p orbitals. That doesn't count as a value, since without the coupling another level lies only 151 meV beyond them, and may be among those pairs.", "Without the coupling, the conduction edge isn't a threefold level that lies clear of the other bands, so it gets no split-off energy.", "Spins at the valence edge: the band's two branches lie within 1 meV of each other. Near Γ they have no splitting that is linear in k, or one with a coefficient under 0.05 eV Å. The fit gives about 0.019, which is too small to be resolved here.", "Spins at the conduction edge: the band's two branches lie within 1 meV of each other. Near the zone-boundary point k = (0, 0.5, 0.5) they have no splitting that is linear in k, or one with a coefficient under 0.05 eV Å. The fit gives about 0.015, which is too small to be resolved here."]}, "run_times": {"this_property": ["r²SCAN single point, 2 runs (7 atoms): 8 s (45 k-points) and 25 s (128 k-points) on 4 vCPUs (Intel Xeon).", "r²SCAN single point with band energies, 2 runs (7 atoms, 45 k-points): 16 s (bands at 15 k-points) and 26 s (bands at 55 k-points) on 4 vCPUs (Intel Xeon).", "r²SCAN+SOC single point with band energies (7 atoms, 45 k-points, with a search for the band edges over many further k-points): 52 s on 16 vCPUs (Intel Xeon).", "Together these used 19 vCPU-minutes."]}}